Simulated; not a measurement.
{"formula": "RuB", "space_group": "P-6m2", "property": "vacancy", "of": {"defect": "B vacancy", "charge": 0}, "method": {"name": "r²SCAN supercell, relaxed in a fixed cell", "program": "dft", "known_error": "In 25 pure metals the vacancy's energy was 0.3 eV from the measured one on average and up to 1.1 eV off; no alloy or metallic compound was checked, and of magnetic compounds only two oxides, whose O vacancies were 0.3 and 0.9 eV too high."}, "notes": ["It is in a supercell of 64 atoms that repeats every 9.5 Å.", "In the compound the chemical potential of B is at most its element's, and wherever it is lower, the vacancy costs less by as much."], "structure": {"cell": {"a": 2.857, "c": 2.845}, "sites": [["Ru", "1a", 0, 0, 0], ["B", "1d", "1/3", "2/3", 0.5]], "relaxed_in": "r²SCAN", "starting_structure": "a calculated one from the Materials Cloud three-dimensional crystals database, as copied in the data set Massive Atomic Diversity"}, "values": {"formation_energy_with_its_atom_put_in_its_element_eV": 1.66, "the_same_with_no_atom_moved_eV": 1.91, "element_as": "α-rhombohedral B (space group R-3m)", "change_of_net_moment_muB": 0.0}, "ground_state": {"method": "r²SCAN", "program": "dft", "energy_above_hull_meV_per_atom": 0, "magnetic_order": "none"}, "notes_on_the_results": {"notes": ["Relaxing moves the nearest atoms: 6 Ru by 0.01 Å outwards on average.", "A learned potential (PET-OMat) gave DFT its first guess, and found no other low minimum by pushing the atoms around this vacancy."]}, "run_times": {"this_property": ["The learned potential PET-OMat, relaxations of a supercell with a vacancy (63 atoms, 1 defect position): 32 s on 16 vCPUs (AMD EPYC).", "r²SCAN relaxation in a fixed cell, 2 runs (3×3×3 k-mesh, 4 steps): 3.5 min (63 atoms) and 3.9 min (64 atoms) on 16 vCPUs.", "r²SCAN single point, 4 runs (63 atoms): from 42 s (3×3×3 k-mesh) to 5.5 min (6×6×6 k-mesh) on 16 vCPUs, summing to 12 min.", "r²SCAN single point, 2 runs (2 atoms): 2 s (864 k-points) and 9 s (6,912 k-points) on 4 vCPUs (AMD EPYC).", "Together these used 5.3 vCPU-hours.", "Its runs, timed or not, include those on the perfect crystal, but not any shared ones behind its element's energy."]}}